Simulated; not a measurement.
{"material": "amorphous ZrO₂", "defect": "Mo in place of Zr", "method": "These results are calculated by density functional theory, in the hybrid HSE06 unless a key names another functional. The film is modelled by 6 periodic cells, with no surface, which were chosen from 12 for a low energy and a wide gap. First the learned potential PET-MAD-S 1.6 quenched them from the melt at about 70 K/ps, with springs to keep hot anions from pairing. r²SCAN then aged each by keeping whichever of over 100 local disturbances lowered it, and r²SCAN+rVV10 relaxed it to zero stress. Plain r²SCAN then relaxed its atoms once more. Each site is a random Zr atom of a cell. The film only relaxes about the defect, and isn't melted or annealed with it, so an impurity that was there during growth may be bonded otherwise. Our plane-wave PAW DFT code relaxed each charge at fixed volume and spin, first in r²SCAN (500 eV) from distorted starts and from the neighbouring charges' structures, and then in HSE06 (450 eV) from the best of those, at Γ. Spin–orbit coupling and zero-point motion are left out. Charged cells have Kumagai and Oba's correction, and vertical levels that of Gake et al., both in our own code, with the film's dielectric constants from perturbation theory in r²SCAN, at Γ in one to three of its cells.", "known_error": "In our tests, mostly on vacancies, H and main-group guests in oxides and nitrides, a site's thermodynamic level in HSE06 moved by 0.05 eV in VASP at the same structures (root mean square), by 0.2 in a cell four times as large, and by 0.2 with 60% more starts, which moved a mean of six sites by 0.1. Most hardly moved, and a few by 1 eV or more. Those starts moved HSE06's vertical levels by 0.4 eV, and formation energies in both HSE06 and r²SCAN by 0.2, apart from two sites in Si₃N₄. Where we compared them, HSE06's gaps of such cells lay from about 1.5 eV under measured ones (SiO₂ and AlN) to about 1 over (Nb₂O₅), so whether a level near an edge is in a real film's gap isn't settled.", "check_against_measurements": "In HSE06, eleven vertical levels in amorphous oxides were 0.9 eV from measured absorption, photoemission and detrapping energies (root mean square), which misses our bar of 0.6, though an absorption also has the attraction that these leave out. The error in a change was 1.2 eV, against 2.1 for predicting none. HSE06's thermodynamic levels in two silicate glasses failed against redox potentials in melts: under 80% of pairs were in order, and changes were worse than predicting none. A melt compensates each charge and these cells don't, and the errors follow the defect's charge, by about 1 eV for each unit.", "definitions": "A level is the Fermi level at which two relaxed charges are equal in energy, whatever barrier lies between them. A vertical level keeps the atoms of its first charge, and has no attraction between electron and hole. Each method's edges are its own highest filled and lowest empty levels of the same cell with nothing added. They can be tail states, and they and the film's own traps can lie on the miscoordinated atoms that a fast quench leaves. U is the level at which a charge gains an electron less that at which it loses one. It is given only at sites where every carrier is on or beside the defect, and the spin on the Mo changes in both steps with no bond between anions made or broken, so its mean needn't be the difference of the mean levels. A carrier counts as spread if under about half of it lies in a sphere of 15 atoms' volume. So small a cell can't hold a shallow, hydrogen-like state. A state with no unpaired electron is spin-restricted. Each method has its own state of each charge, which is the lowest that it found, except that one with a spread carrier has to be 0.7 eV lower to count, and one with a carrier trapped elsewhere 0.5 eV. Charges that weren't tried can be lower, as the film itself can trap further carriers. A bond is any contact within 0.45 Å of the covalent radii's sum that no third atom bridges at over 80°. Formation energies have the Fermi level at the method's own valence edge, and exchange atoms with bcc Mo and ω-Zr. They leave out what the glass itself gained, where undoing the defect shows a gain. If the Mo held all the change, its formal valence would be the charge plus 4. An atom's spin or share is that in its Voronoi cell.", "charges_tried": ["+2", "+1", "0", "−1"], "site": "1 of 6", "place_angstrom": [8.75, 6.02, 10.06], "bonds_of_the_Zr_that_was_there_in_r2scan": "O at 2.04, O at 2.11, O at 2.12, O at 2.13, O at 2.14, O at 2.37, O at 2.46 Å", "the_host_cells_atoms_by_number_of_bonds_in_r2scan": {"O": {"2": 1, "3": 48, "4": 23}, "Zr": {"5": 1, "6": 12, "7": 23}}, "structure_before_relaxing_made_from_the_r2scan_host": {"lattice_angstrom": [[10.781, -0.243, 0.271], [-0.239, 11.402, 0.036], [0.272, 0.034, 10.858]], "positions_angstrom": {"O1": [11.08, 0.84, 10.55], "O2": [0.97, 1.37, 7.25], "O3": [10.12, 6.13, 8.56], "O4": [5.57, 4.63, 1.1], "O5": [1.54, 9.35, 1.35], "O6": [9.0, 8.12, 9.72], "O7": [5.75, 11.24, 7.45], "O8": [2.54, 5.81, 5.42], "O9": [9.94, 6.13, 0.72], "O10": [10.01, 3.56, 1.99], "O11": [0.52, 10.02, 9.43], "O12": [8.1, 4.27, 5.64], "O13": [11.04, 8.69, 3.85], "O14": [5.45, 4.95, 3.89], "O15": [10.36, 9.97, 7.36], "O16": [4.99, 7.62, 0.93], "O17": [-0.52, 7.84, 6.15], "O18": [5.62, 1.86, 1.36], "O19": [8.41, 4.07, 10.84], "O20": [6.07, 11.73, 3.92], "O21": [2.15, 5.17, 8.2], "O22": [10.06, 2.67, 4.63], "O23": [7.68, 6.67, 6.72], "O24": [0.89, 3.88, 10.21], "O25": [4.41, 1.62, 6.08], "O26": [2.54, 5.73, 0.32], "O27": [3.29, 10.88, 4.7], "O28": [9.12, -0.2, 4.6], "O29": [1.23, 0.35, 2.14], "O30": [2.76, -0.11, 10.47], "O31": [3.28, 3.02, 0.6], "O32": [5.83, 7.79, 3.59], "O33": [5.27, 1.02, 9.83], "O34": [-0.43, 5.56, 4.37], "O35": [0.93, 6.89, 2.11], "O36": [8.14, 5.87, 2.97], "O37": [4.39, 6.22, 8.71], "O38": [1.71, 8.08, 8.19], "O39": [9.53, 9.22, 1.45], "O40": [6.79, 6.54, 9.44], "O41": [3.18, 8.34, 5.77], "O42": [7.19, 1.91, 5.92], "O43": [7.02, 2.24, 8.62], "O44": [8.09, 4.61, 8.17], "O45": [1.83, 4.36, 2.76], "O46": [7.95, 9.43, 6.35], "O47": [5.34, 3.95, 9.29], "O48": [3.11, 2.7, 8.68], "O49": [8.62, 0.52, 7.54], "O50": [9.14, 12.41, 2.06], "O51": [3.34, 8.42, 10.37], "O52": [5.46, 3.86, 6.73], "O53": [7.6, 7.27, 0.99], "O54": [1.35, 13.51, 4.16], "O55": [4.26, 8.84, 8.1], "O56": [7.71, 1.47, 0.09], "O57": [8.6, 8.17, 4.15], "O58": [2.2, 3.26, 6.22], "O59": [4.01, -0.4, 2.04], "O60": [6.9, -1.09, 1.78], "O61": [2.76, 11.06, 7.49], "O62": [4.19, 2.66, 3.62], "O63": [8.66, 10.75, 9.94], "O64": [9.89, 2.33, 8.91], "O65": [3.8, 6.16, 2.57], "O66": [6.35, 9.64, 9.93], "O67": [5.17, 6.74, 6.21], "O68": [7.3, 2.79, 3.3], "O69": [0.91, -0.24, 4.74], "O70": [3.38, 8.62, 3.16], "O71": [10.54, 3.9, 6.92], "O72": [5.75, 9.67, 5.21], "Zr73": [6.19, 6.28, 2.16], "Zr74": [4.95, 2.17, 7.93], "Zr75": [7.76, 9.18, 0.33], "Zr76": [7.16, 0.15, 9.12], "Zr77": [3.02, 6.83, 7.28], "Zr78": [9.77, 7.43, 2.54], "Zr79": [0.27, 10.77, 0.55], "Zr80": [10.62, 0.96, 3.77], "Zr81": [2.57, 9.82, 9.11], "Zr82": [2.13, -1.22, 3.24], "Zr83": [5.73, 3.05, 4.8], "Zr84": [5.13, 9.99, 3.16], "Zr85": [10.4, 0.12, 8.64], "Zr86": [6.22, 5.5, 7.68], "Zr87": [3.86, 4.08, 2.33], "Zr88": [1.07, 3.33, 8.03], "Zr89": [9.64, 2.4, 0.26], "Zr90": [5.27, 7.92, 9.79], "Zr91": [7.38, -0.11, 5.74], "Zr92": [3.96, 6.89, 4.46], "Zr93": [7.01, 7.96, 5.35], "Zr94": [8.51, 2.8, 7.26], "Zr95": [2.76, 7.63, 1.37], "Zr96": [10.51, 8.19, 8.39], "Zr97": [3.4, 4.5, 9.7], "Zr98": [1.14, 4.1, 4.72], "Zr99": [0.68, 5.1, 1.08], "Zr100": [4.07, 1.07, 11.47], "Zr101": [4.12, 10.05, 6.43], "Zr102": [8.82, 4.11, 3.72], "Zr103": [6.63, 3.13, 10.69], "Zr104": [2.4, 1.22, 5.74], "Zr105": [7.3, 1.0, 2.21], "Zr106": [9.49, 5.68, 6.56], "Zr107": [9.9, 9.42, 5.4], "Mo108": [8.75, 6.02, 10.06]}}, "gap_in_hse06_ev": 5.28, "gap_in_r2scan_ev": 4.11, "levels": [{"charges": "+2/+1", "above_valence_edge_in_hse06_ev": 2.37, "below_conduction_edge_in_hse06_ev": 2.91, "above_valence_edge_in_r2scan_ev": 1.87}, {"charges": "+1/0", "above_valence_edge_in_hse06_ev": 3.19, "below_conduction_edge_in_hse06_ev": 2.09, "above_valence_edge_in_r2scan_ev": 2.44}, {"charges": "0/−1", "above_valence_edge_in_hse06_ev": 3.36, "below_conduction_edge_in_hse06_ev": 1.92, "above_valence_edge_in_r2scan_ev": 2.71}], "vertical_levels": [{"from_charge": "+2", "to_charge": "+1", "above_valence_edge_in_hse06_ev": 3.47, "below_conduction_edge_in_hse06_ev": 1.81}, {"from_charge": "+1", "to_charge": "+2", "above_valence_edge_in_hse06_ev": 1.31, "below_conduction_edge_in_hse06_ev": 3.97}, {"from_charge": "+1", "to_charge": "0", "above_valence_edge_in_hse06_ev": 4.36, "below_conduction_edge_in_hse06_ev": 0.92}, {"from_charge": "0", "to_charge": "+1", "above_valence_edge_in_hse06_ev": 1.91, "below_conduction_edge_in_hse06_ev": 3.37}, {"from_charge": "0", "to_charge": "−1", "above_valence_edge_in_hse06_ev": 4.57, "below_conduction_edge_in_hse06_ev": 0.71}, {"from_charge": "−1", "to_charge": "0", "above_valence_edge_in_hse06_ev": 2.35, "below_conduction_edge_in_hse06_ev": 2.93}], "u_by_charge_in_hse06_ev": {"+1": 0.82, "0": 0.16}, "states_in_hse06": [{"charge": "+2", "unpaired_electrons": 0, "lowest_of_the_charges_tried_at_fermi_levels": "below 2.37 eV", "formation_energy_in_r2scan_ev": 1.62, "correction_included_in_hse06_ev": 0.3, "bonds_of_the_added_Mo": "O at 1.76, O at 1.80, O at 1.84, O at 1.98, O at 2.00, O at 2.15 Å", "other_minima": [{"uncorrected_energy_over_this_in_hse06_ev": 0.22, "unpaired_electrons": 0}], "unpaired_electrons_tried_in_either_method": [0], "starts": {"HSE06": 2, "r²SCAN": 7}, "largest_force_ev_per_angstrom": 0.022, "relaxed_positions_of_atoms_that_moved_over_0.15_angstrom": {"O1": [11.22, 0.74, 10.55], "O3": [9.73, 6.16, 8.72], "O4": [5.58, 4.59, 1.27], "O6": [8.93, 8.28, 9.72], "O7": [5.84, 11.05, 7.36], "O9": [9.93, 6.3, 0.5], "O10": [9.99, 3.69, 1.82], "O12": [8.11, 4.24, 5.46], "O14": [5.94, 5.38, 4.06], "O18": [5.69, 1.73, 1.15], "O19": [8.11, 4.8, 10.67], "O20": [6.21, 11.78, 3.89], "O22": [10.19, 2.75, 4.44], "O25": [4.26, 1.28, 6.36], "O26": [2.65, 5.61, 0.42], "O32": [5.89, 7.95, 3.48], "O33": [5.13, 0.84, 9.61], "O36": [8.38, 5.98, 2.8], "O40": [6.86, 6.67, 9.32], "O43": [7.01, 2.17, 8.76], "O44": [7.95, 4.48, 7.94], "O53": [7.55, 7.36, 0.86], "O56": [7.95, 2.16, 0.37], "O61": [2.49, 10.8, 7.39], "O62": [4.41, 3.08, 3.73], "O63": [8.54, 11.01, 10.1], "O68": [7.4, 2.9, 3.23], "Zr75": [7.73, 9.38, 0.4], "Zr76": [7.03, 0.07, 9.0], "Zr78": [9.88, 7.56, 2.66], "Zr83": [6.05, 3.46, 4.78], "Zr87": [3.74, 4.07, 2.22], "Zr89": [9.92, 2.3, 0.27], "Zr100": [4.11, 0.96, 11.34], "Zr102": [8.96, 4.21, 3.61], "Zr103": [6.6, 3.29, 10.75], "Zr105": [7.4, 1.13, 2.18], "Mo108": [8.77, 6.38, 10.27]}}, {"charge": "+1", "unpaired_electrons": 1, "carriers": "on or beside the defect", "lowest_of_the_charges_tried_at_fermi_levels": "above 2.37 eV and below 3.19 eV", "formation_energy_in_r2scan_ev": 3.49, "correction_included_in_hse06_ev": 0.07, "bonds_of_the_added_Mo": "O at 1.77, O at 1.93, O at 1.96, O at 1.97, O at 2.06, O at 2.16 Å", "atoms_with_most_spin": [{"atom": "Mo108", "spin": 0.8}], "other_minima": [{"uncorrected_energy_over_this_in_hse06_ev": 0.28, "unpaired_electrons": 1}], "unpaired_electrons_tried_in_either_method": [1], "starts": {"HSE06": 2, "r²SCAN": 8}, "largest_force_ev_per_angstrom": 0.018, "relaxed_positions_of_atoms_that_moved_over_0.15_angstrom": {"O1": [11.22, 0.75, 10.55], "O3": [9.83, 6.19, 8.68], "O4": [5.54, 4.59, 1.28], "O6": [8.92, 8.29, 9.73], "O7": [5.85, 11.04, 7.36], "O9": [10.03, 6.37, 0.56], "O10": [10.0, 3.7, 1.84], "O14": [5.96, 5.41, 4.08], "O16": [4.98, 7.47, 0.89], "O18": [5.7, 1.75, 1.13], "O19": [8.08, 4.85, 10.8], "O20": [6.21, 11.79, 3.89], "O22": [10.2, 2.73, 4.46], "O25": [4.26, 1.29, 6.37], "O26": [2.62, 5.61, 0.43], "O32": [5.88, 7.95, 3.47], "O33": [5.12, 0.82, 9.58], "O36": [8.4, 5.96, 2.83], "O40": [6.83, 6.7, 9.31], "O43": [7.0, 2.17, 8.77], "O44": [7.94, 4.5, 8.0], "O53": [7.59, 7.44, 0.97], "O56": [7.96, 2.19, 0.38], "O60": [6.92, -0.93, 1.76], "O61": [2.5, 10.81, 7.37], "O62": [4.4, 3.12, 3.74], "O63": [8.53, 11.04, 10.1], "O68": [7.4, 2.91, 3.25], "Zr75": [7.74, 9.4, 0.41], "Zr76": [7.03, 0.07, 9.0], "Zr78": [9.86, 7.55, 2.57], "Zr83": [6.05, 3.48, 4.79], "Zr87": [3.69, 4.07, 2.22], "Zr89": [9.93, 2.3, 0.29], "Zr100": [4.12, 0.97, 11.33], "Zr102": [8.98, 4.21, 3.66], "Zr103": [6.62, 3.34, 10.76], "Zr105": [7.4, 1.15, 2.18], "Mo108": [8.73, 6.41, 10.29]}}, {"charge": "0", "unpaired_electrons": 2, "carriers": "on or beside the defect", "lowest_of_the_charges_tried_at_fermi_levels": "above 3.19 eV and below 3.36 eV", "formation_energy_in_r2scan_ev": 5.93, "bonds_of_the_added_Mo": "O at 1.95, O at 1.98, O at 2.05, O at 2.05, O at 2.05, O at 2.16 Å", "atoms_with_most_spin": [{"atom": "Mo108", "spin": 1.58}], "other_minima": [{"uncorrected_energy_over_this_in_hse06_ev": 0.09, "unpaired_electrons": 2}], "unpaired_electrons_tried_in_either_method": [0, 2], "starts": {"HSE06": 3, "r²SCAN": 13}, "largest_force_ev_per_angstrom": 0.017, "relaxed_positions_of_atoms_that_moved_over_0.15_angstrom": {"O3": [9.84, 6.17, 8.63], "O7": [5.85, 11.05, 7.38], "O9": [10.08, 6.33, 0.66], "O12": [8.12, 4.21, 5.5], "O14": [5.94, 5.4, 4.09], "O18": [5.64, 1.87, 1.21], "O19": [8.42, 4.43, 10.78], "O22": [10.19, 2.72, 4.5], "O25": [4.26, 1.29, 6.36], "O26": [2.63, 5.62, 0.41], "O32": [5.87, 7.95, 3.47], "O33": [5.16, 0.84, 9.63], "O36": [8.37, 5.95, 2.84], "O44": [7.94, 4.49, 7.97], "O56": [7.84, 1.81, 0.22], "O61": [2.51, 10.81, 7.39], "O62": [4.4, 3.11, 3.73], "O63": [8.56, 10.9, 10.01], "O68": [7.39, 2.92, 3.22], "Zr76": [7.06, 0.09, 9.02], "Zr78": [9.91, 7.52, 2.55], "Zr83": [6.05, 3.46, 4.78], "Zr87": [3.74, 4.07, 2.19], "Zr100": [4.13, 1.01, 11.35], "Zr102": [8.97, 4.2, 3.64], "Zr103": [6.73, 3.34, 10.7], "Mo108": [8.73, 6.29, 10.27]}}, {"charge": "−1", "unpaired_electrons": 3, "carriers": "on or beside the defect", "lowest_of_the_charges_tried_at_fermi_levels": "above 3.36 eV", "formation_energy_in_r2scan_ev": 8.65, "correction_included_in_hse06_ev": 0.07, "bonds_of_the_added_Mo": "O at 2.04, O at 2.12, O at 2.13, O at 2.15, O at 2.16, O at 2.20 Å", "atoms_with_most_spin": [{"atom": "Mo108", "spin": 2.4}], "other_minima": [{"uncorrected_energy_over_this_in_hse06_ev": 0.08, "unpaired_electrons": 3}], "unpaired_electrons_tried_in_either_method": [1, 3], "starts": {"HSE06": 2, "r²SCAN": 10}, "largest_force_ev_per_angstrom": 0.022, "relaxed_positions_of_atoms_that_moved_over_0.15_angstrom": {"O3": [9.95, 6.15, 8.59], "O5": [1.3, 9.22, 1.41], "O6": [9.04, 8.25, 9.8], "O7": [5.86, 11.0, 7.34], "O9": [10.09, 6.4, 0.9], "O10": [9.95, 3.75, 1.96], "O12": [8.13, 4.12, 5.61], "O13": [11.38, 8.68, 4.08], "O14": [5.18, 4.87, 3.99], "O18": [5.67, 1.81, 1.19], "O19": [8.48, 4.21, 10.79], "O23": [7.56, 6.57, 6.43], "O27": [3.48, 10.84, 4.63], "O28": [9.27, -0.18, 4.66], "O33": [5.16, 0.84, 9.65], "O35": [1.18, 6.83, 2.27], "O36": [7.71, 5.93, 3.39], "O39": [9.55, 9.49, 1.39], "O40": [6.84, 6.64, 9.29], "O44": [7.96, 4.52, 8.01], "O46": [8.06, 9.3, 6.1], "O56": [7.81, 1.66, 0.16], "O57": [8.92, 8.3, 3.89], "O61": [2.83, 10.98, 7.38], "O62": [4.28, 2.52, 3.54], "O67": [4.95, 6.57, 6.26], "O72": [5.86, 9.56, 5.12], "Zr76": [7.08, 0.08, 9.01], "Zr78": [10.37, 7.86, 2.44], "Zr79": [0.32, 10.92, 0.48], "Zr82": [2.26, -1.14, 3.26], "Zr93": [7.29, 7.83, 4.92], "Zr101": [4.22, 9.92, 6.37], "Zr103": [6.76, 3.27, 10.66], "Mo108": [8.74, 6.31, 10.34]}}]}